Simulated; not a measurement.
{"formula": "SrAlON", "space_group": "Pca2_1", "property": "spin–orbit splittings at the band edges", "method": {"name": "r²SCAN with spin–orbit coupling", "program": "dft", "known_error": "In our tests on 11 semiconductors with no atom heavier than tellurium, r²SCAN's split-off energies were typically 5% under the measured ones (in Carrier and Wei, arXiv:cond-mat/0403409), while its gaps are usually too narrow, and its spin splittings have had only one test against measurement (Sakano et al., arXiv:1205.3005)."}, "notes": ["The bands, and so the gap, were made self-consistent with spin–orbit coupling, with no atom moved.", "Coordinates of k are in the reciprocal axes of the conventional cell.", "The remaining notes are on the crystal's structure and ground state.", "The gap in r²SCAN is typically 20 to 30% too narrow, by our tests."], "structure": {"cell": {"a": 5.831, "b": 7.338, "c": 5.32}, "sites": [["Sr", "4a", 0.0543, 0.1718, 0], ["Al", "4a", 0.086, 0.593, 0.0047], ["O", "4a", 0.0012, 0.1638, 0.4882], ["N", "4a", 0.1367, 0.5443, 0.3428]], "relaxed_in": "r²SCAN", "starting_structure": "a calculated one from the Open Quantum Materials Database"}, "values": {"r²SCAN_gap_without_the_coupling_eV": 2.64, "r²SCAN_gap_with_the_coupling_eV": 2.64, "valence_top_at": "near k = (0.04, 0, 0)", "conduction_bottom_at": "Γ", "valence_spin_splitting_meV": 7, "conduction_spin_splitting_meV": 0, "conduction_spin_splitting_coefficient_α_eV_Å": "under 0.05"}, "ground_state": {"method": "r²SCAN", "program": "dft", "energy_above_hull_meV_per_atom": 89, "magnetic_order": "none"}, "notes_on_the_results": {"notes": ["Without the coupling, neither edge is a threefold level that lies clear of the other bands, so no split-off energy is given.", "Spins at the valence edge: the band's two branches lie 7.0 meV apart. The edge lies 0.045 Å⁻¹ from Γ, where time reversal makes them meet, and 9.8 meV higher than the band there. That is more than the splitting, so the edge has been moved by something else, and no linear coefficient describes it. Close to Γ the band's branches part by 2αk, with α of 0.30 eV Å along [1 0 0] and next to nothing across it, which doesn't count as the edge's.", "Spins at the conduction edge: the band's two branches lie within 1 meV of each other. Near Γ they have no splitting that is linear in k, or one with a coefficient under 0.05 eV Å."]}, "run_times": {"this_property": ["r²SCAN+SOC single point with band energies (16 atoms, 54 k-points, with a search for the band edges over many further k-points): 34 s on 16 vCPUs (AMD EPYC)."]}}